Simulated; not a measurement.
{"material": "amorphous Si₇₀Zr₁₈B₁₂ oxynitride with 68% N", "family": "silicate glasses and oxynitrides", "design": {"base": "Si", "second": "B", "second_percent": 12, "third": "Zr", "third_percent": 18, "fourth": null, "fourth_percent": 0, "nitrogen": 68}, "nominal_atomic_percent": {"B": 4.9, "N": 40.22, "O": 18.93, "Si": 28.6, "Zr": 7.35}, "method": "One cell of this glass, which learned potentials quenched from the melt and DFT then relaxed. One cell's values scatter about the glass's. Springs kept the hot anions from pairing. So fast a quench leaves more disorder than a real glass has, and the composition may really crystallise or unmix. VASP then calculated the cells in r²SCAN+rVV10 at one k-point, without spin. A cell counts as relaxed if no force is over 0.15 eV/Å. A learned potential proposes how the ions follow a strain or a field, and directions in which it slides are pinned. That can leave one cell's modulus a fifth too high. The moduli are Voigt's averages, an upper bound. Neighbours are counted within 1.32 times the cation's usual distance to its three nearest anions, and their means are over the cations. The mean bond length averages each kind of bond's median. The formation energy is from the elements' crystals and molecules, whose runs had their own cutoff and k-meshes, with no correction. The electrons' responses are plain r²SCAN's. The spectrum is of independent electrons on a finer mesh, with the empty bands raised by HSE06's shift. Tauc's line is fitted where α is 30,000 to 200,000 per cm, and no gap is given where it ends well below the cells' lowest transitions. The index is at 633 nm, from ε∞ in a finite field, with that spectrum's dispersion.", "check_against_measurements": {"summary": "Against measurements on dense films and bulk glasses of oxides and oxynitrides, this method's mean error, and its root-mean-square error in a change, were: density 1% low and 5% (45 cases); Young's modulus 18% low and 21% (29 cases); index 1% high and 3% (34 cases); dielectric constant κ 3% low and 37% (76 cases); Tauc gap 13% low and 23% (31 cases, and 1 with no value). Over amorphous materials of all sorts, they were 1% high and 2% for 50 bond lengths, and 1% high and 13% for 53 coordination numbers. No formation energy or thermal conductivity was compared.", "properties": {"density": {"bar": "met", "least_change_taken_as_resolved": "12%"}, "Young's modulus": {"bar": "missed, with an error in a change of 21% (23% among films), against a bar of 11% and 64% for predicting no change", "least_change_taken_as_resolved": "26%"}, "refractive index": {"bar": "missed, with an error in a change of 4.1% among films, against a bar of 3.5% and 19% for predicting no change", "least_change_taken_as_resolved": "7%"}, "dielectric constant κ": {"bar": "missed, with an error in a change of 37% (45% among films), against a bar of 15% and 90% for predicting no change", "least_change_taken_as_resolved": "45%"}, "Tauc gap": {"bar": "missed, with an error in a change of 23%, against a bar of 9% and 39% for predicting no change", "least_change_taken_as_resolved": "26%"}, "mean bond length": {"bar": "missed, with an error in a change of 2.7% among films, against a bar of 2% and 22% for predicting no change", "least_change_taken_as_resolved": "4%"}, "mean coordination number": {"bar": "missed, with an error in a change of 13% (15% among films), against a bar of 10% and 69% for predicting no change", "least_change_taken_as_resolved": "17%"}}}, "caution": "Some of these results are doubtful; see the notes after them.", "atoms_in_the_cell": {"B": 4, "N": 40, "O": 18, "Si": 28, "Zr": 8}, "density_g_per_cm3": 3.539, "youngs_modulus_gpa": 191.825, "mean_coordination": 4.35, "mean_bond_length_angstrom": 1.835, "formation_energy_ev_per_atom": -1.704, "bulk_modulus_gpa": 142.686, "shear_modulus_gpa": 75.171, "failures": [], "structure_from_the_learned_potential": {"cubic_cell_side_angstrom": 10.421, "positions_angstrom": {"B": [[10.321, 5.239, 2.219], [7.694, 0.997, 3.994], [1.136, 5.593, 6.424], [3.371, 0.925, 6.865]], "N": [[2.348, 8.623, 5.892], [3.597, 3.973, 0.498], [5.343, 1.864, 0.545], [5.689, 8.467, 5.627], [2.451, 9.105, 1.335], [4.367, 2.498, 2.935], [1.597, 5.801, 5.062], [1.323, 0.421, 4.212], [4.144, 10.08, 9.861], [8.435, 7.217, 7.799], [5.861, 4.049, 4.616], [9.719, 0.647, 8.051], [0.49, 2.519, 6.392], [4.66, 5.972, 8.834], [0.428, 8.612, 8.038], [4.081, 6.066, 5.948], [6.676, 1.2, 9.016], [8.644, 9.103, 9.75], [8.646, 3.263, 7.803], [6.005, 8.409, 8.478], [2.5, 1.51, 0.851], [7.13, 1.732, 5.375], [8.961, 5.233, 9.629], [4.68, 0.336, 6.842], [6.181, 4.647, 1.907], [3.182, 6.664, 0.793], [3.171, 1.878, 5.784], [7.755, 2.283, 3.132], [1.321, 5.139, 2.238], [2.982, 7.904, 3.678], [9.381, 4.226, 2.192], [0.397, 2.595, 9.505], [10.364, 9.136, 2.398], [10.193, 1.511, 1.862], [0.831, 10.271, 10.283], [3.601, 5.037, 3.13], [8.191, 2.925, 0.3], [1.853, 5.933, 7.605], [2.113, 0.5, 7.633], [7.518, 9.622, 6.93]], "O": [[4.903, 8.205, 1.791], [7.835, 8.284, 2.145], [7.012, 7.09, 0.065], [6.353, 6.657, 4.175], [6.58, 0.106, 3.669], [6.052, 3.955, 9.421], [6.482, 9.799, 0.641], [1.511, 3.212, 4.066], [8.71, 3.992, 5.152], [9.609, 6.498, 2.256], [10.229, 5.231, 6.728], [0.44, 7.52, 0.132], [3.001, 8.276, 8.443], [6.688, 5.752, 6.542], [8.985, 0.349, 4.063], [9.029, 7.866, 4.471], [3.66, 3.93, 8.048], [4.003, 10.186, 4.02]], "Si": [[7.706, 8.683, 8.348], [8.885, 2.65, 1.929], [2.004, 4.725, 3.767], [7.419, 3.205, 4.545], [3.534, 5.55, 7.532], [1.971, 9.125, 7.506], [3.337, 7.82, 2.011], [9.265, 3.518, 9.402], [10.084, 9.762, 9.015], [0.822, 8.834, 0.966], [9.274, 7.951, 2.908], [9.618, 3.709, 6.482], [2.899, 5.207, 1.501], [1.624, 1.985, 5.119], [4.406, 4.372, 9.458], [10.338, 0.302, 3.169], [5.627, 5.648, 5.274], [2.739, 10.368, 0.24], [3.916, 2.415, 1.29], [5.679, 9.424, 7.004], [5.058, 4.083, 3.033], [6.634, 2.542, 10.105], [0.687, 1.589, 7.862], [7.533, 8.602, 0.553], [2.534, 9.529, 4.419], [0.807, 1.6, 0.466], [2.816, 7.063, 5.194], [5.602, 0.398, 10.122]], "Zr": [[4.958, 1.499, 4.74], [5.625, 8.792, 3.632], [7.832, 5.318, 1.247], [7.84, 1.251, 7.331], [0.019, 6.664, 8.708], [4.345, 7.888, 9.811], [7.0, 5.932, 8.592], [7.619, 7.607, 5.824]]}}, "structure_relaxed_by_dft": {"cubic_cell_side_angstrom": 10.415, "positions_angstrom": {"B": [[10.298, 5.246, 2.225], [7.694, 1.006, 4.01], [1.142, 5.579, 6.419], [3.375, 0.919, 6.861]], "N": [[2.355, 8.619, 5.885], [3.582, 3.964, 0.484], [5.324, 1.865, 0.536], [5.708, 8.462, 5.604], [2.448, 9.084, 1.32], [4.372, 2.493, 2.927], [1.59, 5.79, 5.058], [1.336, 0.428, 4.201], [4.128, 10.08, 9.851], [8.444, 7.212, 7.815], [5.858, 4.052, 4.609], [9.725, 0.642, 8.04], [0.495, 2.52, 6.385], [4.662, 5.971, 8.828], [0.434, 8.601, 8.044], [4.087, 6.071, 5.93], [6.687, 1.199, 9.03], [8.624, 9.134, 9.752], [8.639, 3.25, 7.801], [6.0, 8.402, 8.468], [2.49, 1.504, 0.863], [7.119, 1.731, 5.383], [8.969, 5.223, 9.612], [4.687, 0.337, 6.849], [6.153, 4.645, 1.875], [3.19, 6.647, 0.778], [3.17, 1.877, 5.779], [7.752, 2.281, 3.142], [1.305, 5.156, 2.224], [2.919, 7.899, 3.66], [9.366, 4.229, 2.228], [0.392, 2.587, 9.508], [10.358, 9.139, 2.402], [10.181, 1.508, 1.866], [0.821, 10.268, 10.288], [3.587, 5.028, 3.117], [8.185, 2.944, 0.317], [1.865, 5.927, 7.596], [2.109, 0.492, 7.615], [7.519, 9.611, 6.928]], "O": [[4.891, 8.187, 1.802], [7.817, 8.342, 2.169], [7.032, 7.086, 0.086], [6.396, 6.65, 4.177], [6.597, 0.101, 3.666], [6.058, 3.949, 9.402], [6.444, 9.781, 0.63], [1.502, 3.209, 4.052], [8.706, 3.985, 5.15], [9.554, 6.501, 2.266], [10.229, 5.215, 6.747], [0.406, 7.512, 0.141], [3.026, 8.272, 8.422], [6.675, 5.741, 6.553], [8.997, 0.366, 4.088], [9.044, 7.874, 4.483], [3.67, 3.931, 8.025], [4.015, 10.163, 4.007]], "Si": [[7.704, 8.676, 8.345], [8.881, 2.653, 1.946], [1.988, 4.726, 3.754], [7.408, 3.202, 4.547], [3.545, 5.557, 7.515], [1.969, 9.113, 7.499], [3.323, 7.798, 2.008], [9.266, 3.514, 9.395], [10.081, 9.755, 9.011], [0.815, 8.825, 0.967], [9.257, 7.964, 2.913], [9.609, 3.701, 6.484], [2.885, 5.199, 1.487], [1.627, 1.986, 5.113], [4.408, 4.368, 9.449], [10.336, 0.307, 3.176], [5.633, 5.648, 5.265], [2.729, 10.36, 0.242], [3.903, 2.418, 1.284], [5.68, 9.414, 6.992], [5.057, 4.083, 3.024], [6.63, 2.542, 10.115], [0.696, 1.587, 7.857], [7.527, 8.609, 0.561], [2.534, 9.521, 4.407], [0.802, 1.594, 0.474], [2.804, 7.059, 5.183], [5.582, 0.405, 10.104]], "Zr": [[4.947, 1.495, 4.731], [5.671, 8.788, 3.603], [7.827, 5.287, 1.227], [7.843, 1.239, 7.342], [0.03, 6.643, 8.702], [4.35, 7.898, 9.813], [6.999, 5.929, 8.583], [7.63, 7.588, 5.823]]}}, "notes_on_the_results": {"known_limit": "Over the 6 cells of amorphous Si₇₀Zr₁₈B₁₂ oxynitride with 68% N, 2 of the 29 B atoms have only two neighbours. The learned potential's fast quench often leaves such atoms, so boron's coordination here, and the properties that depend on it, needn't be a real glass's."}, "run_times": ["melt and quench on the learned potential PET-MAD-S 1.6 (with VASP's single points, to correct its pressure), 6 runs (98 to 103 atoms): 6,443 to 6,654 s each on 4 vCPUs (AMD EPYC).", "r²SCAN+rVV10 relaxation in VASP, 6 runs (98 to 103 atoms): 256 to 474 s each on 16 vCPUs (AMD EPYC, Intel Xeon).", "r²SCAN response to a field in VASP, 4 runs (98 to 103 atoms): 1,259 to 1,811 s each on 16 vCPUs (AMD EPYC).", "r²SCAN+rVV10 force constants in VASP, 4 runs (98 to 103 atoms): 451 to 844 s each on 16 vCPUs (AMD EPYC).", "r²SCAN+rVV10 elastic constants in VASP, 6 runs (98 to 103 atoms): 709 to 1,023 s each on 16 vCPUs (AMD EPYC).", "HSE06 levels in VASP, 4 runs (98 to 103 atoms): 119 to 169 s each on 16 vCPUs (AMD EPYC, Intel Xeon).", "r²SCAN optical spectrum in VASP, 4 runs (98 to 103 atoms): 558 to 1,055 s each on 16 vCPUs (AMD EPYC)."]}